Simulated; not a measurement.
{"formula": "BaRhO3", "space_group": "P6_3/mmc", "property": "magnetic ordering temperature, exchange couplings and magnons", "method": {"name": "r²SCAN linear response, with a classical Monte Carlo", "program": "The DFT code and UppASD 6.0.2"}, "notes": ["These values belong to the calculated collinear order, which may well not be the real one, and another order would have others.", "The spins are turned slightly, with all the electrons free to relax, and the energy is mapped on E = −Σ J e·e over pairs of unit vectors, so a positive J favours parallel spins.", "The model leaves out anisotropy, which can hold a collinear order against a small gain.", "The Curie–Weiss temperature is much rougher than an ordering temperature, and can have the wrong sign where couplings compete.", "A coupling's neighbours are the number of such pairs that an atom of its first site has, on average.", "The remaining notes are on the crystal's structure and ground state.", "A crystal with this formula and space group has been made, but this one began from another, predicted structure, and needn't have the same arrangement of atoms.", "Without a U, r²SCAN can turn an insulating oxide or halide with moments into a metal.", "r²SCAN can give a metal moments that are too large, or that the real one lacks, and can choose the wrong order."], "caution": "Some of these results are doubtful; see the notes after them.", "structure": {"cell": {"a": 5.757, "c": 4.983}, "sites": [["Ba", "2c", "1/3", "2/3", 0.25], ["Rh", "2a", 0, 0, 0], ["O", "6h", 0.8426, 0.6852, 0.25]], "relaxed_in": "r²SCAN", "starting_structure": "a calculated one from the Alexandria database"}, "values": {"curie_temperature_K": null, "mean_field_temperature_K": null, "curie_weiss_temperature_K": 77, "model_keeps_the_order": false, "magnon_bandwidth_meV": null, "mean_spins_with_what_they_induce_μB": {"Rh": 0.47}, "chief_couplings": [{"pair": "Rh–Rh", "distance_Å": 2.49, "neighbours": 2, "J_meV": 11.2}, {"pair": "Rh–Rh", "distance_Å": 4.98, "neighbours": 2, "J_meV": -4.9}, {"pair": "Rh–Rh", "distance_Å": 5.76, "neighbours": 6, "J_meV": 0.27}, {"pair": "Rh–Rh", "distance_Å": 7.47, "neighbours": 2, "J_meV": 4.3}, {"pair": "Rh–Rh", "distance_Å": 7.61, "neighbours": 12, "J_meV": -0.12}, {"pair": "Rh–Rh", "distance_Å": 12.46, "neighbours": 2, "J_meV": -2.9}, {"pair": "Rh–Rh", "distance_Å": 12.46, "neighbours": 12, "J_meV": 0.0}, {"pair": "Rh–Rh", "distance_Å": 17.44, "neighbours": 2, "J_meV": 2.0}]}, "ground_state": {"method": "r²SCAN", "program": "dft", "energy_above_hull_meV_per_atom": 5, "magnetic_order": "ferromagnetic", "kind_of_order_is_decided_in_this_method": false}, "notes_on_the_results": {"notes": ["No d or f shell in it has a moment of over 0.25 μB, so the model takes the atoms with the largest moments for its spins. Such moments needn't act as rigid spins, so its temperatures may be far off.", "An oxide or a halide without a gap is often a false metal, whose couplings can be far from the real crystal's.", "In this calculation it is a metal.", "All of one atom's couplings add up to: Rh +20.0 meV. The model fades them out between 12 and 24 Å, and each sum is of the faded ones, though the chief couplings are given whole.", "Cooled in UppASD, the model ends in a spiral or canted state, 0.70 meV per spin below this order. That gain is 6.5% of the cooled state's energy. In that state the Rh–Rh pairs at 9.43 Å that are parallel in this order have a mean cosine of −0.24, and the Rh–Rh pairs at 12.46 Å that are parallel in this order have a mean cosine of +0.23.", "In a classical Monte Carlo (UppASD) the cooled state orders at 16 K, against 83 K in mean field. Since that state isn't the collinear order that was calculated, neither of its temperatures is given as a value. Its couplings of over a twentieth of the strongest join the spins only into chains. The Monte Carlo's figure then rests on what little holds the order together, and on the shape of the sample that was simulated, so it isn't given as a value. Whether and where the real crystal orders would also depend on quantum fluctuations and on the anisotropy, which is left out.", "The response is on a k-mesh of 810 points, with a smearing of 0.1 eV.", "A metal's distant couplings converge slowly. In our test on 142 metals of up to 16 atoms, by the force theorem, a k-mesh 1.5 times as fine, with the couplings faded out by 36 Å, changed the mean-field temperature by a median 1%. It changed those stiffnesses and magnon speeds that we would give as values by a median 3%, and one in ten by over 14%, and it reversed the order's stability against small turns in 9 of the metals.", "The remaining notes are on the crystal's structure and ground state.", "The crystal lies 5 meV per atom above another structure of this formula, one from our own calculations in space group Pnma.", "The magnetic order is undecided, since the lowest states are too close to rank with confidence.", "The Rh ions lie on a symmetry axis and, by a rough count from the net moment, may have their d level partly filled, and no run started from a Jahn–Teller distortion that alternates from ion to ion. So r²SCAN could have missed a gap that needs such a distortion, or an order of the orbitals or charges."]}, "run_times": {"this_property": ["r²SCAN single point (10 atoms, 150 k-points, spin-polarised, light settings): 17 s on 4 vCPUs (Intel Xeon).", "r²SCAN single point with exchange couplings (10 atoms, 810 k-points, spin-polarised): 4.5 min on 8 vCPUs (Intel Xeon).", "UppASD, classical Heisenberg Monte Carlo temperature scan with the model's ground state (2 spins and 798 couplings per cell, supercells of some thousands of spins): 25 min on 2 vCPUs (AMD EPYC).", "Together these used 88 vCPU-minutes."]}}